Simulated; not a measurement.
{"formula": "CrNiPt3", "space_group": "Cmcm", "property": "magnetic moments under pressure", "method": {"name": "r²SCAN, from cells of slightly less and more volume with the shape and atoms relaxed, at 0 K", "program": "dft", "known_error": "In our tests of r²SCAN on three strongly magnetic metals, the net moment's fall with pressure was within 12% of the measured one in two of them, but three times too small in YFe₂, and in 29 crystals whose d ln m/d ln V was 1 or more, another meta-GGA found no magnetic order in half, and typically differed by a factor of two in the rest."}, "notes": ["The values leave out spin–orbit coupling.", "The remaining notes are on the crystal's structure and ground state.", "r²SCAN puts the magnetic metals Cr, Fe and Co too low in energy beside many of their compounds, so one that has been made can seem unstable, most of all where that element is among its competing phases.", "r²SCAN can give a metal moments that are too large, or that the real one lacks, and can choose the wrong order."], "structure": {"cell": {"a": 3.858, "b": 18.879, "c": 3.844}, "sites": [["Cr", "4c", 0, 0.1521, 0.25], ["Ni", "4c", 0, 0.3486, 0.25], ["Pt", "4c", 0, 0.5553, 0.25], ["Pt", "4c", 0, 0.7501, 0.25], ["Pt", "4c", 0, 0.9429, 0.25]], "relaxed_in": "r²SCAN", "starting_structure": "a calculated one from the Alexandria database"}, "values": {"log_moment_slope_with_log_volume": 1.16, "hydrostatic_bulk_modulus_GPa": 224}, "ground_state": {"method": "r²SCAN", "program": "dft", "energy_above_hull_meV_per_atom": 26, "magnetic_order": "antiferromagnetic"}, "notes_on_the_results": {"notes": ["With 2% less and more volume (steps of 0.02 in ln V), and the shape and atoms relaxed, in the same magnetic order, the pressure changes by +4.71 and −4.24 GPa, which is a bulk modulus of 224 GPa. Each 1% of volume changes a by 0.32%, b by 0.38% and c by 0.30%.", "The integral of the spin density's size, which is 0.90 μB per atom, changes by −2.39% when squeezed and by +2.24% when stretched, so d ln m/d ln V is 1.16."]}, "run_times": {"this_property": ["r²SCAN relaxation in a fixed cell, 6 runs (20 atoms, 324 k-points, spin-polarised): from 39 s (1 step) to 2.4 min (3 steps) on 16 vCPUs, summing to 10 min."]}}